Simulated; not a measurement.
{"fragment": "TiF3", "formula": "TiF3", "face": "C49-TiSi₂(021)", "about": "Part of a network of reactions for the thermal atomic layer deposition of TiSi2 on itself. The slab was cut from the crystal at rev-vdW-DF2's lattice (a = 3.537, b = 13.585, c = 3.572 Å), and is 8.6 Å thick, with its lowest 56% of atoms held and Si outermost. In rev-vdW-DF2 it had the lowest surface energy, by only 0.1%, of 34 endings of 9 low-index faces that aren't polar, each in its smallest cell, at chemical potentials midway between those of the film's equilibria with its two neighbouring solids. In rev-vdW-DF2's tests of this slab with Cl, CO and an adatom, a finer k-mesh than the energies' moved an energy of adsorption by up to 0.010 eV (0.7%), a wider cell (where the site was the same) by 0.01 eV (0.8%), and more held layers by 0.04 eV (3.3%), where the percentages are of those energies' mean size. By rev-vdW-DF2's static energies this ending would take up more Si even at the film's Si-poor limit, so a lone fragment here binds to a face that would probably be partly covered. The solid TiSi2 of a cycle's reactions is the usual form, against which this one's static energy is -0.015 eV an atom in rev-vdW-DF2. The film is taken to be this form of the crystal, though it may grow in another, or be amorphous.", "method": "Plane-wave PAW DFT. rev-vdW-DF2 made the structures and vibrations, from starts that learned potentials proposed, and r²SCAN+rVV10, optB88-vdW and RPBE are single points on those structures. optB88-vdW is close kin to rev-vdW-DF2, so their agreement shows little, and RPBE has no dispersion, so it binds large fragments too weakly. A star marks what is adsorbed. Each fragment is alone in its cell on a clean face, where a film that grows is crowded and rough. Energies are electronic, with no zero-point energy unless they say so. The slab is Ti30Si60, with its lowest 50 atoms held, in a cell of 1.36 nm² by 25 Å, with a dipole correction. Its k-mesh is 2×2 shifted for structures and 3×3 for energies, which are extrapolated from a Gaussian smearing of 0.2 eV. Each energy had a search for lower electronic states. rev-vdW-DF2's also tested for a magnet, and the other methods have spin only where it found one. Free molecules and solids were relaxed in rev-vdW-DF2 too, in cells and meshes of their own, and each method has one cutoff for them and the slab. Atoms count as bonded within 1.22 times the sum of their covalent radii plus 0.1 Å, and hollows of different stacking aren't told apart. Wavenumbers are with the slab held still, so by the reduced mass the stretch of a bond to one of its atoms is too low, by up to about half where that atom is much the lighter.", "search": "The learned potential PET-MAD relaxed 112 starts, which were made by docking it at random sites. It then tried 64 changes to the lowest. Another learned potential relaxed 144 more starts. DFT relaxed 4 of the proposed structures.", "known_errors": ["Against 9 binding energies of H, O and small molecules on Ru, Rh and Ir, derived from measurements, the mean absolute error was 0.33 eV (29% of the mean size) in rev-vdW-DF2, 0.49 (43%) in r²SCAN+rVV10, 0.33 (29%) in optB88-vdW and 0.29 (25%) in RPBE. In rev-vdW-DF2, all of them were too strong. RPBE's error is mostly that of NH₃ and two alkanes, which it binds too weakly or not at all. In rev-vdW-DF2, 7 differences between them of over 0.2 eV (0.61 on average) were 25% off, and 100% had the right sign. So rev-vdW-DF2 missed our pass mark (0.2 eV and 25%, with differences under 50% off and 85% right in sign). Trends between faces are barely tested. No measured case had a halogen, a precursor or a large ligand, or was on Mo or a compound.", "In all 26 whole reactions that were checked against tabulated enthalpies (of metal halides, carbonyls and RuO₄), all four methods put the way from the gaseous precursor to the film too far uphill, by a mean 1.6 to 1.9 eV a molecule (47% to 57% of the mean size). Their spread doesn't show this error, and how it's shared among the steps is unknown.", "A random 75 early fragments were searched again, about three times as hard and from another seed. In rev-vdW-DF2 that found a state over 0.1 eV lower (3% of a mean formation energy) in 6 of them, by at most 0.8 eV. The larger ones among them had had about 50 to 65 starts on PET-MAD, where later ones have 112."], "first_starts_that_became_something_else_on_PET-MAD": {"TiF2* + F*": 2}, "adsorption_energy_eV": {"reaction": "TiF3(g) → TiF3*", "unpaired_electrons_in_the_gas": 1, "rev-vdW-DF2": -2.37, "r²SCAN+rVV10": -2.58, "optB88-vdW": -2.41, "RPBE": -1.24, "range": "1.34 eV, 62% of their mean size (0.21 eV without RPBE)", "signs": "agree"}, "formation_energy_eV": {"reaction": "Ti(solid) + 3 HF(g) → TiF3* + 1.5 H2(g)", "rev-vdW-DF2": -5.57, "r²SCAN+rVV10": -6.05, "optB88-vdW": -5.87, "RPBE": -4.61, "range": "1.44 eV, 26% of their mean size (0.48 eV without RPBE)", "signs": "agree"}, "desorption": {"about": "Whole, by detailed balance with an ideal gas, assuming that every collision sticks with no barrier, on 15 sites a nm². It may react sooner. The adsorbate's atoms vibrate harmonically on a rigid slab, with imaginary modes and those under 50 cm⁻¹ raised to that, which understates the entropy of what is loosely bound.", "°C": [200, 300, 400], "rev-vdW-DF2_zero_point_change_on_adsorbing_eV": 0.05, "free_energy_of_adsorption_at_10_Pa_eV": {"rev-vdW-DF2": [-0.95, -0.67, -0.39], "r²SCAN+rVV10": [-1.16, -0.87, -0.59], "optB88-vdW": [-0.99, -0.71, -0.43], "RPBE": [0.19, 0.47, 0.75]}, "log10_rate_constant_per_s": {"rev-vdW-DF2": [-6.2, -2.0, 0.9], "r²SCAN+rVV10": [-8.4, -3.8, -0.6], "optB88-vdW": [-6.6, -2.4, 0.6], "RPBE": [5.9, 8.0, 9.4], "range": [14.3, 11.8, 10.0], "range_without_RPBE": [2.2, 1.8, 1.5]}}, "in_rev-vdW-DF2": {"bonded": "Ti to 3 Si and 2 Ti; F to 1 Ti (×2)", "bonds_to_the_slab_Å": {"Ti1–Si(s)": [2.53, 2.53, 2.77], "Ti1–Ti(s)": [3.07, 3.07], "F3–Ti(s)": [1.98], "F4–Ti(s)": [1.98]}, "own_bonds_Å": {"Ti1–F2": 1.78, "Ti1–F3": 2.0, "Ti1–F4": 2.0}, "bader_charge_e": -0.3, "bader_charges_e": {"Ti1": 1.77, "F2": -0.62, "F3": -0.73, "F4": -0.73}, "work_function_eV": {"clean": 4.95, "with_it": 5.19}, "d_band_centre_of_the_bonded_atoms_when_clean_eV": 1.01, "largest_move_of_a_slab_atom_Å": 1.23, "wavenumbers_cm-1": "91 91 117 142 199 230 252 327 388 405 443 695", "poses_and_their_eV_above_it_on_the_structures_mesh": [["Ti to 3 Si and 2 Ti; F to 1 Ti (×2)", 0.0], ["Ti to 4 Si and 2 Ti; F to 1 Ti; F to 1 Si", 0.72], ["Ti to 3 Si and 2 Ti; F to 2 Ti", 0.8], ["Ti to 3 Si and 3 Ti; F to 1 Ti; F to 2 Ti", 0.85]], "structure_Å": "Ti1 0.00 0.00 0.90; F2 -0.55 -0.63 2.47; F3 0.14 2.00 0.92; F4 1.96 0.42 0.92; Si(s) -0.10 -0.12 -1.86; Ti(s) -0.33 2.43 -0.95; Ti(s) 2.45 0.02 -0.95; Si(s) -2.18 0.36 -0.33; Si(s) 0.66 -2.11 -0.33"}, "notes_on_the_results": {"doubts": ["It moves an atom of the slab by 1.23 Å, so it doesn't simply lie on the face as that was cut."]}, "run_times": ["a search for a fragment's poses with the learned potential PET-MAD (94 atoms): 505 s on 16 vCPUs (AMD EPYC).", "relaxations with a learned potential, and not DFT (94 atoms): 17 s on one shared H100.", "rev-vdW-DF2 relaxation of a slab, 5 runs (90 to 94 atoms): 52 to 545 s each on 16 vCPUs (AMD EPYC, Intel Xeon).", "rev-vdW-DF2 single point on a slab, with a search for lower electronic states, 3 runs (90 to 94 atoms): 31 to 283 s each on 16 vCPUs (AMD EPYC, Intel Xeon).", "r²SCAN+rVV10 single point on a slab, with a search for lower electronic states, 2 runs (90 to 94 atoms): 119 to 255 s each on 16 vCPUs (AMD EPYC, Intel Xeon).", "optB88-vdW single point on a slab, with a search for lower electronic states, 2 runs (90 to 94 atoms): 33 to 62 s each on 16 vCPUs (AMD EPYC).", "RPBE single point on a slab, with a search for lower electronic states, 2 runs (90 to 94 atoms): 30 to 44 s each on 16 vCPUs (AMD EPYC, Intel Xeon).", "rev-vdW-DF2 force constants of an adsorbate by finite differences in the DFT code (94 atoms): 458 s on 16 vCPUs (Intel Xeon)."]}